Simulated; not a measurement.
{"formula": "Ca3InAs2N", "space_group": "Immm", "property": "plasma frequency and Fermi velocity", "method": {"name": "r²SCAN", "program": "The DFT code and BoltzTraP2 26.3.1", "known_error": "In our tests on 28 metals, its plasma frequencies missed the measured ones by 13% in the median and were mostly too high, most of all in the magnets Fe and FeSn, at 1.7 and 2.6 times the measured."}, "caution": "Some of these results are doubtful; see the notes after them.", "values": {"plasma_frequency_eV": null, "rms_fermi_velocity_1e5_m_per_s": null, "resistivity_times_mean_free_path_1e-16_ohm_m2": null}, "structure": {"cell": {"a": 4.421, "b": 4.594, "c": 15.184}, "sites": [["Ca", "2a", 0, 0, 0], ["Ca", "4j", 0.5, 0, 0.335], ["In", "2c", 0.5, 0.5, 0], ["As", "4j", 0.5, 0, 0.1374], ["N", "2d", 0.5, 0, 0.5]], "relaxed_in": "r²SCAN", "starting_structure": "a calculated one from the Alexandria database"}, "ground_state": {"method": "r²SCAN", "program": "dft", "energy_above_hull_meV_per_atom": 43, "magnetic_order": "none"}, "notes_on_the_results": {"notes": ["The sums over the Fermi surface are at 300 K, without spin–orbit coupling. The plasma frequency is Drude's, unscreened. All electrons are taken to have one mean free path λ, which isn't calculated. Correlations that make electrons heavier are left out. The figures below failed a check, so they are only a guide, and aren't given as values.", "The plasma frequency is 0.26 eV along b, 0.21 along c and 0.14 along a, with a root mean square of 0.21. The root-mean-square velocity is 3.35 × 10⁵ m/s. On their own k-mesh, these sums have 0.003 states per eV and atom at the Fermi level.", "The resistivity times λ is 3600 × 10⁻¹⁶ Ω m² along b, 4600 along c and 6100 along a, with a harmonic mean of 4600. A product of over 999 isn't given as a value, since it is only rough, and the k-mesh's noise can make it far too low.", "With under 0.02 states per eV and atom at the Fermi level the sums are unsure, since the k-meshes may miss or misjudge such small pockets of carriers. The valence and conduction bands overlap by next to nothing, if at all, so the number of carriers depends strongly on the temperature.", "These figures aren't quite converged: between the two densest k-meshes that were used, the lowest, the middle and the highest plasma frequency differ by 0.01, 0.01 and 0.01 eV, and their root mean square by 3%.", "A plasma frequency under 0.2 eV may be mostly the k-mesh's noise.", "A check of the slopes at some points suggests that the interpolation makes the plasma frequency about 5% too low.", "The remaining notes are on the crystal's structure and ground state.", "The ground state's bands, in r²SCAN, touch or overlap only slightly, and that functional can close a real gap."]}, "run_times": {"this_property": ["r²SCAN single point with band energies (7 atoms, 288 k-points, bands at 93 k-points): 20 s on 4 vCPUs (AMD EPYC).", "r²SCAN single point with band energies, 15 runs (7 atoms, 288 k-points): from 8 s (bands at 249 k-points) to 52 s (bands at 2,787 k-points) on 16 vCPUs (AMD EPYC), summing to 5.6 min.", "BoltzTraP2, band interpolation and Boltzmann transport, 4 runs (7 atoms, 4 bands): from 3 s (93 irreducible k-points) to 17 s (1,571 irreducible k-points) on 4 vCPUs (AMD EPYC), summing to 29 s.", "BoltzTraP2, band interpolation and Boltzmann transport, 2 runs (7 atoms, 4 bands): 59 s (4,430 irreducible k-points) and 15 min (13,936 irreducible k-points) on 32 vCPUs.", "Together these used 9.9 vCPU-hours."]}}